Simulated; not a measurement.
{"formula": "NaLiAg2I4", "space_group": "I-4", "property": "band gap", "method": {"name": "HSE06, without phonons or spin–orbit coupling, but for the values that name the coupling", "program": "dft", "known_error": "In our tests on 80 compounds of Cu or Ag, HSE06 missed the measured gap by 0.35 eV on average, and was usually too narrow."}, "notes": ["The change that spin–orbit coupling makes to the gap is from HSE06 made self-consistent with it."], "values": {"band_gap_eV": 3.65, "gap_type": "direct", "valence_top_at": "Γ", "conduction_bottom_at": "Γ", "least_direct_gap_eV": 3.65, "band_gap_with_spin_orbit_eV": 3.36, "least_direct_gap_with_spin_orbit_eV": 3.36}, "structure": {"cell": {"a": 6.576, "c": 13.238}, "sites": [["Na", "2a", 0, 0, 0], ["Li", "2c", 0, 0.5, 0.25], ["Ag", "2b", 0, 0, 0.5], ["Ag", "2d", 0, 0.5, 0.75], ["I", "8g", 0.2325, 0.2442, 0.3669]], "relaxed_in": "r²SCAN+rVV10", "starting_structure": "a calculated one from the Alexandria database"}, "ground_state": {"method": "r²SCAN+rVV10", "program": "dft", "energy_above_hull_meV_per_atom": 50, "band_gap_eV": 2.95, "band_gap_with_spin_orbit_eV": 2.72, "magnetic_order": "none"}, "run_times": {"this_property": ["HSE06 single point with band energies (8 atoms, 32 k-points, bands at 2 k-points): 15 s on 16 vCPUs (Intel Xeon).", "HSE06 single point (8 atoms, 16 k-points): 9 s on 16 vCPUs (Intel Xeon).", "HSE06+SOC single point (8 atoms, 16 k-points): 26 s on 16 vCPUs (AMD EPYC).", "Together these used 13 vCPU-minutes."]}}